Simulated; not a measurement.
{"formula": "IrZn2", "space_group": "Cmcm", "property": "optical response and colour of a metal", "method": {"name": "r²SCAN", "program": "dft", "known_error": "In our tests on 21 metals, its reflectance near 633 nm missed the measured one by 4 percentage points in the median, but by 19 to 28 in copper, TiN and AuAl₂, and in an earlier test by 38 in VN."}, "notes": ["The spectrum is that of independent particles, without local fields or spin–orbit coupling. The free electrons' damping isn't calculated, but taken as 0.1 eV. The transitions between bands are smeared by 0.1 eV, and their lifetimes, which would smooth peaks and dips, are left out.", "A reflectance is a flat surface's at normal incidence, and the colour is that of its mirror reflection in daylight. They and ε are means over polarisations. The film is free-standing and has that mean ε, and the sunlight is AM1.5G. The sphere is far smaller than the wavelength, and a value for a range is a mean over photon energy.", "The lowest plasmon is taken as the first energy at which ε₁ rises through zero with an ε₂ under 2, or under 5 if that zero is sharp. The strongest peak of energy loss can lie far higher. Over 8 eV ε₁ often grazes zero, so the plasmon can be many eV wide, and another zero could have counted. Its energy hasn't been tested against measurement."], "values": {"unscreened_plasma_energy_of_free_electrons_eV": 5.22, "least_unscreened_plasma_energy_over_polarisations_eV": 4.06, "polarisation_of_plasmon_and_onset": "along c", "lowest_plasmon_eV": 18.18, "interband_onset_eV": null, "reflectance_percent": {"450 nm": 47, "550 nm": 53, "633 nm": 56, "650 nm": 56}, "permittivity_at_633_nm": {"ε1": 0.77, "ε2": 21}, "interband_ε2": {"0.5 eV": 11, "0.75 eV": 13, "1 eV": 25, "1.25 eV": 28, "1.5 eV": 22, "2 eV": 20, "3 eV": 14, "5 eV": 11}, "colour_CIELAB": {"L*": 78, "a*": 1, "b*": 6, "C*": 6}, "sunlight_absorbed_by_an_opaque_piece_percent": 44, "daylight_through_a_10_nm_film_percent": 25, "width_of_hyperbolic_range_eV": 0.0, "absorption_of_a_small_sphere_in_water_um2_per_um3": {"400 to 700 nm": 15, "700 to 1350 nm": 4.7}, "mean_interband_ε2_from_800_to_2500_nm": 21}, "structure": {"cell": {"a": 2.986, "b": 13.16, "c": 4.163}, "sites": [["Ir", "4c", 0, 0.1049, 0.25], ["Zn", "4c", 0, 0.4375, 0.25], ["Zn", "4c", 0, 0.7687, 0.25]], "relaxed_in": "r²SCAN", "starting_structure": "a calculated one from the Alexandria database"}, "ground_state": {"method": "r²SCAN", "program": "dft", "energy_above_hull_meV_per_atom": 6, "magnetic_order": "none"}, "notes_on_the_results": {"notes": ["The free electrons' plasma energy is 5.22 eV (4.1 along a, 4.1 along b and 6.9 along c). The plasmon is given for light polarised along c, where the crystal conducts best. That polarisation's ε₁ first rises through zero at 3.91 eV, but with an ε₂ of 7.9 that is too damped to count as a plasmon. The lowest zero that is sharp, or has little loss, is the plasmon at 18.18 eV.", "Up to 8 eV, the mean ε₂ of the transitions between bands has local peaks of 28 at 1.2 eV and 11 at 4.9 eV. For light polarised along c, the ε₂ of the transitions between bands is already over 1 at 0.3 eV, the lowest energy that is looked at, so no onset is given. A clear window, in which it stays under 1 just above the plasmon, is looked for only where the plasmon lies under 5 eV.", "At 633 nm, by axis, ε is 8.4 + 20i along a, 1.3 + 27i along b and −7.4 + 16i along c. Depending on the polarisation, it reflects 49% along a, 58% along b and 61% along c, a contrast of 12 points.", "The absorption of a small sphere of it in water has no strong, clear peak between 0.5 and 5 eV, but rises to 47 μm² per μm³ by 5 eV. The sphere's plasmon needs ε₁ near −3.5 and a small ε₂.", "From 0.65 eV to 4.19 eV, ε₁ is negative for one polarisation and positive for another, and that is the widest of several such stretches. But to count as hyperbolic it has to be larger in size than ε₂ in both, and no such range is 0.05 eV wide. Within that stretch it comes nearest at 0.95 eV, where ε is 9.0 + 13i along a, 15 + 42i along b and −16 + 24i along c."]}, "run_times": {"this_property": ["r²SCAN single point with independent-particle optics (6 atoms, 864 k-points, 432-point k-mesh for the optics, 79 bands, k·p interpolation between the k-points): 45 s on 4 vCPUs (AMD EPYC)."]}}